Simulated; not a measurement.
{"formula": "Sr3Ru2Sn7", "space_group": "Cmmm", "property": "relaxed structure and formation energy", "method": {"name": "r²SCAN", "program": "dft", "known_error": "On alloys and other crystals with few anions or none in our tests, it missed measured formation enthalpies by 0.05 eV per atom and volumes by 1.5% on average. Its competing phases and elements may have used any of our builds. Put on one zero, their energies agreed within 0.13 meV per atom in nine of ten, but about one magnetic run in fifty ended in another state."}, "notes": ["A learned potential took the relaxation's first steps, and DFT finished it. No distortion of lower symmetry was looked for, except any that an order of spins or orbitals brings, so the crystal may be unstable against one.", "The values with spin–orbit coupling rest on a further run, with no atom moved. All the others leave it out.", "The hull is built from a list of measured and predicted phases of these elements, in the same method. Most of those were relaxed by a learned potential and then loosely by DFT, which in a few left the potential's cell as it was.", "In our tests the cohesive energies of 22 transition metals missed by 0.4 eV per atom on average, and a compound carries its elements' errors in proportion.", "The states at the Fermi level are averaged over about 0.1 eV.", "A label such as Sr1 counts that element's sites, in the structure's order.", "The formation energy is relative to fcc Sr (ferromagnetic in r²SCAN, unlike the real metal; the moments lower that metal by about 8 meV per Sr atom), hcp Ru and grey Sn.", "Our list of phases has no other structure of this formula, so none was compared.", "r²SCAN puts grey tin, the reference for Sn, about 0.1 eV per atom too far below white tin, the metal (against the real difference in Mehl et al., arXiv:2010.07168). So a metal's formation energy can be about 0.1 eV too high for each Sn atom, as our fit to measured intermetallics also finds, with a wide scatter. That changes its energy above the hull only where elemental Sn is a competing phase."], "structure": {"cell": {"a": 4.76, "b": 28.076, "c": 4.801}, "sites": [["Sr", "2a", 0, 0, 0], ["Sr", "4j", 0, 0.317, 0.5], ["Ru", "4i", 0, 0.1257, 0], ["Sn", "2c", 0.5, 0, 0.5], ["Sn", "4i", 0, 0.2179, 0], ["Sn", "4i", 0, 0.412, 0], ["Sn", "4j", 0, 0.0874, 0.5]], "relaxed_in": "r²SCAN", "before_relaxation": {"source": "a calculated one from the Alexandria database", "space_group": "Cmmm", "cell": {"a": 4.796, "b": 28.108, "c": 4.838}, "sites": [["Sr", "2a", 0, 0, 0], ["Sr", "4j", 0, 0.3174, 0.5], ["Ru", "4i", 0, 0.1254, 0], ["Sn", "2c", 0.5, 0, 0.5], ["Sn", "4i", 0, 0.2179, 0], ["Sn", "4i", 0, 0.4135, 0], ["Sn", "4j", 0, 0.0869, 0.5]]}}, "values": {"formation_energy_eV_per_atom": -0.43, "energy_above_hull_meV_per_atom": 51, "cohesive_energy_eV_per_atom": 3.83, "band_gap_eV": 0.0, "states_at_fermi_level_per_eV_per_atom": 0.6, "unenhanced_sommerfeld_coefficient_mJ_per_K2_per_mol_of_atoms": 1.41, "density_g_per_cm3": 6.71, "volume_Å3_per_atom": 26.74, "magnetic_order": "none", "formation_energy_with_spin_orbit_eV_per_atom": -0.431, "band_gap_with_spin_orbit_eV": 0.0, "states_at_fermi_level_with_spin_orbit_per_eV_per_atom": 0.6, "dimensions_of_bonding": 3, "is_polar": false, "nearest_neighbours_Å": {"Ru–Sn": 2.59, "Sr–Sn": 3.38}, "neighbours": {"Sr1": "12 Sn (4 at 3.38 and 8 at 3.43 Å) and 2 Ru at 3.53 Å", "Sr2": "10 Sn (4 at 3.52, 4 at 3.59 and 2 at 3.68 Å) and 4 Ru at 3.74 Å", "Ru": "5 Sn (1 at 2.59, 2 at 2.61 and 2 at 2.63 Å) and 5 Sr (1 at 3.53 and 4 at 3.74 Å)", "Sn1": "4 Sr at 3.38 Å and 8 Sn (4 at 3.42 and 4 at 3.44 Å) [cuboctahedron]", "Sn2": "1 Ru at 2.59 Å, 2 Sn at 2.99 Å and 6 Sr (4 at 3.52 and 2 at 3.68 Å)", "Sn3 and Sn4": "2 Ru at 2.61 to 2.63 Å (132° apart), 6 Sn at 3.38 to 3.44 Å and 4 Sr at 3.43 to 3.59 Å"}, "lowest_mixture_of_other_formulas": [{"formula": "SrRu4Sn6", "space_group": "I-42m", "share_of_atoms": 0.458, "formation_energy_eV_per_atom": -0.266, "structure_is_from": "OQMD"}, {"formula": "SrSn2", "space_group": "P6_3mc", "share_of_atoms": 0.375, "formation_energy_eV_per_atom": -0.604, "structure_is_by_analogy": true}, {"formula": "SrSn", "space_group": "Cmcm", "share_of_atoms": 0.167, "formation_energy_eV_per_atom": -0.795, "structure_is_from": "the Materials Project"}], "energy_above_that_mixture_meV_per_atom": 51}, "notes_on_the_results": {"notes": ["No lower state came from starting with parallel or opposed spins."]}, "run_times": {"relaxation_and_ground_state": ["The learned potential PET-MAD, first guess at the structure, which DFT may not use (12 atoms): 13 s on 4 vCPUs (AMD EPYC).", "r²SCAN single point, 7 runs (12 atoms): from 13 s (120 k-points, light settings) to 34 s (120 k-points, spin-polarised, light settings) on 4 vCPUs (AMD EPYC), summing to 2.6 min.", "r²SCAN single point, 6 runs: from 11 s (12 atoms, 432 k-points) to 30 s (24 atoms, 96 k-points, spin-polarised, light settings) on 16 vCPUs (AMD EPYC), summing to 2.1 min.", "r²SCAN relaxation (12 atoms, 120 k-points, 5 steps): 12 s on 16 vCPUs (AMD EPYC).", "r²SCAN single point with band energies (12 atoms, 160 k-points, bands at 150 k-points): 17 s on 16 vCPUs (AMD EPYC).", "r²SCAN single point with density of states (12 atoms, 72 k-points, 576-point k-mesh for the density of states): 12 s on 16 vCPUs (AMD EPYC).", "r²SCAN+SOC single point with density of states (12 atoms, 72 k-points, 576-point k-mesh for the density of states): 42 s on 16 vCPUs (AMD EPYC).", "Together these used 66 vCPU-minutes."]}}